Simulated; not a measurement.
{"formula": "AgGa3As2Se2", "space_group": "P-4m2", "property": "Seebeck coefficient against doping and temperature", "of": {"carriers": "holes"}, "method": {"name": "Boltzmann equation at a constant relaxation time, on r²SCAN's bands with spin–orbit coupling", "program": "The DFT code and BoltzTraP2 26.3.1", "known_error": "In our tests on 18 doped crystals with gaps under 1 eV in r²SCAN, it missed 76 measured coefficients by 24 μV/K in the median, and nine in ten by under 100. Our checks add no k-points between the lines that a note describes, so a value can occasionally be off by several times what they show, above all where many bands cross near an edge, as in a supercell."}, "notes": ["The undoped values hang on the gap, and the coefficient above all on the assumption that electrons and holes have the same relaxation time. At 300 K they hold only for a perfect crystal, since a real one's defects can outnumber so few carriers.", "Each mass is that of one parabolic band with as many holes and the same conductivity or Seebeck coefficient. Those are of the holes alone, and count the undoped crystal's own among them.", "The values without an axis are for grains of all orientations side by side.", "While one sign of carrier conducts, the coefficient depends on how the relaxation time changes with energy, and not on its length. The second set of values has scattering in proportion to the density of states, which in doped crystals missed measurements by more, nearly always falling short, and sometimes had the wrong sign.", "The highest power factor is sought among the dopings of 10¹⁷ to 10²¹ per cm³ that give the coefficient the carriers' own sign, and leave the Fermi level within 0.5 eV of the gap.", "Doping only moves the Fermi level in the static crystal's bands, which is crude at 10²¹ per cm³. Phonon drag and polarons are left out, and whether the crystal can be so doped or so heated isn't calculated.", "The remaining notes are on the crystal's structure and ground state.", "r²SCAN puts Cu's and Ag's filled d levels too high, so such a compound's gap is typically 0.6 to 1.1 eV too narrow, and can close."], "caution": "Some of these results are doubtful; see the notes after them.", "structure": {"cell": {"a": 3.992, "c": 11.979}, "sites": [["Ag", "1a", 0, 0, 0], ["Ga", "1d", 0, 0, 0.5], ["Ga", "2f", 0.5, 0.5, 0.2637], ["As", "2g", 0, 0.5, 0.3815], ["Se", "2g", 0, 0.5, 0.855]], "relaxed_in": "r²SCAN", "starting_structure": "a calculated one, made by putting other elements into a structure from the Materials Project or the Crystallography Open Database and relaxing it with the learned potential PET-OMat"}, "values": {"net_doping_per_cm3": [1e+18, 1e+19, 1e+20, 1e+21], "seebeck_coefficient_microvolt_per_K": {"300 K": [475, 297, 156, 60], "600 K": [251, 432, 254, 110], "900 K": [-157, 263, 310, 142]}, "seebeck_coefficient_with_scattering_by_density_of_states_microvolt_per_K": {"300 K": [293, 116, 50, 29], "600 K": [-390, 90, 116, 66], "900 K": [-206, -291, 32, 99]}, "seebeck_coefficient_by_axis_microvolt_per_K": {"a": {"300 K": [470, 295, 163, 68], "600 K": [271, 443, 266, 118], "900 K": [-139, 292, 322, 148]}, "c": {"300 K": [493, 303, 133, -5], "600 K": [174, 385, 200, 37], "900 K": [-214, 127, 243, 78]}}, "conductivity_over_relaxation_time_1e18_per_ohm_m_s": {"300 K": [0.045, 0.42, 3.5, 23], "600 K": [0.05, 0.31, 2.9, 23], "900 K": [0.44, 0.37, 2.6, 22]}, "conductivity_over_relaxation_time_by_axis_1e18_per_ohm_m_s": {"a": {"300 K": [0.052, 0.48, 4.0, 31], "600 K": [0.059, 0.38, 3.6, 31], "900 K": [0.51, 0.46, 3.3, 30]}, "c": {"300 K": [0.03, 0.3, 2.6, 7.8], "600 K": [0.031, 0.19, 1.6, 6.9], "900 K": [0.31, 0.2, 1.1, 6.0]}}, "undoped_seebeck_coefficient_microvolt_per_K": {"300 K": -538, "600 K": -272, "900 K": -185}, "undoped_seebeck_coefficient_with_scattering_by_density_of_states_microvolt_per_K": {"300 K": -651, "600 K": -301, "900 K": -187}, "undoped_seebeck_coefficient_by_axis_microvolt_per_K": {"a": {"300 K": -537, "600 K": -265, "900 K": -173}, "c": {"300 K": -543, "600 K": -296, "900 K": -225}}, "undoped_conductivity_over_relaxation_time_1e18_per_ohm_m_s": {"300 K": 0.00052, "600 K": 0.081, "900 K": 0.53}, "undoped_conductivity_over_relaxation_time_by_axis_1e18_per_ohm_m_s": {"a": {"300 K": 0.00061, "600 K": 0.093, "900 K": 0.61}, "c": {"300 K": 0.00036, "600 K": 0.057, "900 K": 0.38}}, "undoped_carriers_of_each_sign_per_cm3": {"300 K": 1200000000000000.0, "600 K": 2.3e+17, "900 K": 1.8e+18}, "fermi_level_below_the_valence_band_top_eV": {"300 K": [-0.06, 0.0, 0.08, 0.23], "600 K": [-0.21, -0.1, 0.03, 0.21], "900 K": [-0.33, -0.22, -0.04, 0.19]}, "conductivity_mass_in_electron_masses": {"300 K": [0.63, 0.68, 0.8, 1.2], "600 K": [0.9, 0.9, 0.96, 1.2], "900 K": [1.1, 1.1, 1.1, 1.3]}, "seebeck_mass_in_electron_masses": {"300 K": [0.87, 0.99, 1.4, 2.0], "600 K": [1.5, 1.5, 1.6, 2.0], "900 K": [1.7, 1.7, 1.8, 1.9]}, "highest_power_factor_over_relaxation_time_1e10_W_per_m_K2_s": {"300 K": 9.4, "600 K": 28, "900 K": 44}, "doping_at_that_power_factor_per_cm3": {"300 K": 3e+20, "600 K": 7e+20, "900 K": 8e+20}, "seebeck_coefficient_at_that_power_factor_microvolt_per_K": {"300 K": 106, "600 K": 128, "900 K": 155}, "gap_of_these_bands_eV": 0.38}, "ground_state": {"method": "r²SCAN", "program": "dft", "energy_above_hull_meV_per_atom": 16, "magnetic_order": "none"}, "notes_on_the_results": {"notes": ["The undoped crystal's own electrons and holes change the coefficient by 10 μV/K or more up to 10¹⁸ per cm³ at 600 K and up to 10¹⁹ at 900 K, and the second set's often at heavier doping and lower temperature too. Those values, of which some even have their sign reversed, hang on the gap, and on giving electrons and holes the same relaxation time. r²SCAN usually makes a gap too narrow. HSE06 gives these bands a gap of 0.87 eV.", "The bands have a gap of 0.38 eV, against a gap of 0.45 eV without spin–orbit coupling.", "Within 0.3 eV of their top, the valence bands have maxima at Γ (one valley), at Γ (one valley, 0.10 eV lower) and at a point near k = (0.1, 0.1, 0.5) (4 valleys, with one spin, 0.20 eV lower). Here k is in the reciprocal axes of the conventional cell. Valleys with a barrier of under 15 meV between them count as one. Where the coupling parts the spins, a valley that is named for a point may lie beside it. Where two bands cross, the interpolation can make the crossing look like a valley.", "The sums count the calculated bands' states within 1.2 eV of the band edges, with BoltzTraP2's limit on the Fermi function's argument (fd._FD_XMAX) set to 60. For the second set, our script finds the mean squared velocity at each energy in bins of 0.005 meV, on up to eight randomly shifted k-meshes.", "BoltzTraP2 interpolated the bands from 608 k-points that symmetry leaves distinct, and misses further points near the edges by about 1 meV. The crystal's lattice planes lie up to 12.0 Å apart, so each k-point near a band edge was put on a line of 16 across the zone, at right angles to those planes. As a check, the sums were repeated with lines of half as many, and with a Fourier series that is smoother from one line to the next, each time with other random shifts. That changes the given tables of Seebeck coefficients and conductivities by 2% or less, with a coefficient's size taken as at least 86 μV/K and at most 500."]}, "run_times": {"this_property": ["r²SCAN+SOC single point with band energies, 4 runs (8 atoms, 100 k-points): from 20 s (bands at 24 k-points) to 43 s (bands at 71 k-points) on 16 vCPUs (AMD EPYC), summing to 2.1 min.", "r²SCAN+SOC single point with band energies, 2 runs (8 atoms, 100 k-points, bands at 215 k-points): 5.6 to 6.9 min each on 4 vCPUs (Intel Xeon).", "BoltzTraP2, band interpolation and Boltzmann transport, 3 runs (8 atoms, 12 bands): from 17 s to 37 s (both of those: 608 irreducible k-points) on 4 vCPUs, summing to 82 s.", "BoltzTraP2, band interpolation and search for valleys (8 atoms, 12 bands, 184 irreducible k-points): 9 s on 4 vCPUs (Intel Xeon).", "Together these used 90 vCPU-minutes."]}}